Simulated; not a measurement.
{"step": "Mo(CH2CHCH2)Cp(CO)2* + O* → Mo(cyclo[CCHCHCHCH])(CH2CHCH2)(CO)2* + OH*", "covered_by": "O*, 16 in the cell, or 9.1 a nm²", "abbreviations": {"Cp": "cyclopentadienyl, C5H5"}, "face": "Mo(110)", "about": "Part of a network of reactions for the thermal atomic layer deposition of Mo on itself. The slab was cut from the crystal at rev-vdW-DF2's lattice (a = 3.149 Å), and is 6.7 Å thick, with its lowest 50% of atoms held. In rev-vdW-DF2's tests of this slab with Cl, CO and an adatom, a finer k-mesh than the energies' moved an energy of adsorption by up to 0.03 eV (1.5%), a wider cell (where the site was the same) by 0.02 eV (0.8%), and more held layers by 0.02 eV (0.9%), where the percentages are of those energies' mean size. ", "method": "Plane-wave PAW DFT in our DFT code. rev-vdW-DF2 made the structures and vibrations, from starts that learned potentials proposed, and r²SCAN+rVV10, optB88-vdW and RPBE are single points on those structures. optB88-vdW is close kin to rev-vdW-DF2, so their agreement shows little. RPBE has no dispersion, so it binds large fragments too weakly, to the slab and to each other. A star marks what is adsorbed. Energies are electronic, with no zero-point energy unless they say so. PET-MAD ran with D3 dispersion. The slab is Mo100, with its lowest 50 atoms held, in a cell of 1.75 nm² by 25 Å, with a dipole correction. Its k-mesh is 2×2 shifted for structures and 3×3 for energies, which are extrapolated from a Gaussian smearing of 0.2 eV. Each energy had a search for lower electronic states. rev-vdW-DF2's also tested for a magnet, and the other methods have spin only where it found one. In a bond or a structure the slab's atoms are marked (s) and the layer's (l), and z is from the slab's highest atom under the layer alone. Atoms count as bonded within 1.22 times the sum of their covalent radii plus 0.1 Å, and hollows of different stacking aren't told apart. Wavenumbers are with the slab held still, so by the reduced mass the stretch of a bond to one of its atoms is too low, by up to about half where that atom is much the lighter. The layer is held still too, so the stretch of a heavy atom's bond to one of its light atoms can be several times too low. The layer's copies are spectators, and whatever the equation names is added to them. Every structure has that same count, which stay whole on the slab but are arranged anew, and its energy is taken against the layer alone, as its own search arranged it, which needn't be the lowest way. What is added can squeeze the spectators into the rest of a small cell, which can cost more than on a wide face at this coverage. Only a metal atom that is added, bare or in a complex, may bond to spectators, and not if one of its ligands is their like. Any other bond to one counts as another species, and so as another step. Whether such a layer would form, or last at a process's temperature, isn't tested here. Each reactant and product is at its lowest found, in a cell of its own with the whole layer. But Mo(CH2CHCH2)Cp(CO)2* was sought by landing the free molecule, so a lower form may lie behind a barrier. A path may pass through such a form, and the values still count from the given one.", "the_layer_alone_in_rev-vdW-DF2": {"copies_by_their_bonds": {"O to 3 Mo": 15, "O to 4 Mo": 1}}, "search": "The learned potential PET-MAD began 18 scans and 40 guesses with the bonds half made, tried tops in 64 further arrangements of the spectators, and refined the lowest. DFT tried 2 of its lowest paths, and a lower one may exist. Moves between sites, of the spectators too, are taken to be faster than the step.", "known_errors": ["Against 15 barriers of small molecules on Ru, Rh, Ir and NiAl, derived from measurements (three are those of functionals that match molecular beams, one of them RPBE), the mean absolute error was 0.41 eV (46% of the mean size) in rev-vdW-DF2, 0.50 (55%) in r²SCAN+rVV10, 0.35 (39%) in optB88-vdW and 0.16 (18%) in RPBE. On average rev-vdW-DF2 put the 7 from the gas 0.56 eV (77%) too low, the 5 splittings on the surface 0.29 eV (31%) too low and the 3 recombinations 0.28 eV (22%) too high. In rev-vdW-DF2, 29 differences between them of over 0.2 eV (0.87 on average) were 58% off, and 86% had the right sign. So rev-vdW-DF2 missed our pass mark (0.2 eV and 25%, with differences under 50% off and 85% right in sign). RPBE met it. Trends between faces are barely tested. No measured case had a halogen, a precursor or a large ligand, or was on Mo or a silicide.", "In all 26 whole reactions that were checked against tabulated enthalpies (of metal halides, carbonyls and RuO₄), all four methods put the way from the gaseous precursor to the film too far uphill, by a mean 1.6 to 1.9 eV a molecule (47% to 57% of the mean size). Their spread doesn't show this error, and how it's shared among the steps is unknown.", "That check is of clean faces. Among spectators only two values were checked, water's binding among O on Ru and CO's barrier to burning among O on Rh (with 0.44 of a layer, against the measured 0.5), and the mean absolute error was 0.18 eV (20% of the mean size) in rev-vdW-DF2, 0.33 (37%) in r²SCAN+rVV10, 0.18 (21%) in optB88-vdW and 0.27 (30%) in RPBE. These are too few for a pass.", "A lower arrangement may exist. A fragment that is no step's reactant has seldom had such a start.", "Of 161 random states and tops on covered faces, a search twice as long from another seed found one lower by over 0.1 eV for 29 (18%), by 1.12 eV at most, and only a higher one for 25. It found one for 1 of the 2 that had none.", "In 14 random cases with no spin in the narrower cells, VASP's r²SCAN+rVV10 gave the saddles' heights over their two ends within 0.008 eV of this program's on average (1.0% of their mean size), and 0.04 eV at worst."], "outcome": "The top is a saddle that was converged on DFT's forces, with a negative curvature along its mode. DFT relaxations from its two sides gave the structures before and after it. Those could stop at 0.05 eV/Å, so either may be a shelf and no true minimum.", "top_above_the_reactants_eV": {"covered": {"rev-vdW-DF2": 1.83, "r²SCAN+rVV10": 1.88, "optB88-vdW": 1.91, "RPBE": 2.34, "range": "0.51 eV, 26% of their mean size (0.08 eV without RPBE)"}, "clean": {"rev-vdW-DF2": 1.62, "r²SCAN+rVV10": 1.75, "optB88-vdW": 1.7, "RPBE": 1.94}}, "rise_of_the_top_from_the_clean_face_eV": {"rev-vdW-DF2": 2.5, "r²SCAN+rVV10": 2.41, "optB88-vdW": 2.59, "RPBE": 3.17, "range": "0.76 eV, 28% of their mean size (0.18 eV without RPBE)", "signs": "agree"}, "rates": {"about": "By transition-state theory, at kT/h over the highest in free energy of the top and the two sides, with no tunnelling, diffusion or count of equivalent paths. Where two fragments meet, a constant is per site, and is to be multiplied by both coverages. The adsorbate's atoms vibrate harmonically on a rigid slab, with imaginary modes and those under 50 cm⁻¹ raised to that, which understates the entropy of what is loosely bound. They leave out the layer's own vibrations and the entropy of its arrangements. The products apart have no energy here, so no rise to them is counted.", "°C": [200, 300, 400], "forward": {"rev-vdW-DF2_zero_point_change_to_the_top_eV": -0.11, "rev-vdW-DF2_prefactor_over_the_top_at_300_°C_per_s": "5.9e+11", "log10_rate_constant_per_s": {"rev-vdW-DF2": [-6.6, -3.4, -1.1], "r²SCAN+rVV10": [-7.1, -3.8, -1.5], "optB88-vdW": [-7.4, -4.0, -1.7], "RPBE": [-12.0, -7.9, -5.0], "range": [5.4, 4.5, 3.9], "range_without_RPBE": [0.8, 0.6, 0.6]}}}, "in_rev-vdW-DF2": {"apart": {"Mo(CH2CHCH2)Cp(CO)2*": "Mo to 4 Mo; C to 3 Mo (×3); C to 1 Mo; C to 2 Mo; O to 2 Mo (×2)", "O*": "O to 3 Mo"}, "along_the_path": {"before": {"eV_against_the_top_on_the_structures_mesh": -1.21, "parting_C12–H13_Å": 1.08, "forming_H13–O24_Å": 2.55, "bonded": "Mo to 4 Mo; C to 2 Mo (×3); C to 3 Mo (×2); O to 2 Mo; O to 3 Mo"}, "top": {"eV_against_the_top_on_the_structures_mesh": 0.0, "parting_C12–H13_Å": 1.43, "forming_H13–O24_Å": 1.19, "bonded": "Mo to 4 Mo; C to 2 Mo (×3); C to 1 Mo; H to 1 Mo; C to 3 Mo (×2); O to 2 Mo; O to 3 Mo"}, "after": {"eV_against_the_top_on_the_structures_mesh": -0.64, "parting_C12–H13_Å": 2.68, "forming_H13–O24_Å": 0.98, "bonded": "Mo to 4 Mo; C to 2 Mo (×4); C to 3 Mo (×2); O to 2 Mo; O to 3 Mo"}}, "at_the_top": {"bonds_to_the_slab_Å": {"Mo1–Mo(s)": [2.62, 2.99, 3.07, 3.25], "C2–Mo(s)": [2.3, 2.42], "C5–Mo(s)": [2.44, 2.51], "C7–Mo(s)": [2.31, 2.47], "C12–Mo(s)": [2.46], "H13–Mo(s)": [2.1], "C20–Mo(s)": [2.08, 2.15, 2.44], "C22–Mo(s)": [2.08, 2.23, 2.33], "O23–Mo(s)": [2.15, 2.29], "O24–Mo(s)": [2.06, 2.11, 2.24]}, "own_bonds_Å": {"Mo1–C5": 2.46, "C2–C5": 1.48, "Mo1–H6": 1.93, "C5–H6": 1.16, "C5–C7": 1.46, "Mo1–C10": 2.32, "Mo1–C12": 2.31, "C10–C12": 1.46, "Mo1–C14": 2.3, "C12–C14": 1.45, "Mo1–C16": 2.33, "C14–C16": 1.42, "Mo1–C18": 2.35, "C10–C18": 1.42, "C16–C18": 1.42, "Mo1–C20": 2.32, "Mo1–O21": 2.26, "C20–O21": 1.27, "Mo1–C22": 2.19, "C22–O23": 1.36, "H13–O24": 1.19}, "bader_charge_e": -2.93, "bader_charges_e": {"Mo1": 1.15, "C2": -0.34, "C5": -0.3, "C7": -0.37, "C10": -0.11, "C12": -0.46, "C14": -0.12, "C16": -0.1, "C18": -0.12, "C20": 0.05, "O21": -1.07, "C22": -0.24, "O23": -1.03, "O24": -1.09}, "work_function_eV": {"the_layer_alone": 5.62, "with_it": 4.97}, "wavenumbers_cm-1": "1213i 105 118 157 168 187 193 200 227 275 287 307 312 315 329 331 339 343 364 372 376 382 430 462 467 478 496 514 536 568 587 621 636 697 815 818 829 847 885 905 924 965 966 1002 1030 1032 1033 1041 1055 1081 1112 1139 1177 1230 1282 1313 1349 1360 1384 1387 1394 1411 1424 2299 2900 2905 3036 3056 3125 3136 3148 3163", "to_the_nearest_spectators_Å": ["H8–O(l) 1.97", "H15–O(l) 2.16", "H3–O(l) 2.25"], "structure_Å": "Mo1 0.00 0.00 2.06; C2 -1.60 3.04 1.87; H3 -1.60 4.11 2.16; H4 -2.37 2.53 2.46; C5 -0.25 2.44 1.96; H6 -0.22 1.74 2.88; C7 0.93 3.29 1.82; H8 0.73 4.35 2.02; H9 1.83 3.00 2.38; C10 -1.44 -1.62 2.88; H11 -2.50 -1.68 2.65; C12 -0.37 -2.28 2.13; H13 -0.96 -3.53 1.79; C14 0.83 -1.98 2.88; H15 1.84 -2.30 2.63; C16 0.51 -1.18 4.01; H17 1.23 -0.76 4.71; C18 -0.90 -0.95 4.01; H19 -1.46 -0.37 4.74; C20 2.05 0.80 1.33; O21 2.06 0.75 2.60; C22 -2.00 0.34 1.24; O23 -3.31 0.36 1.63; O24 -1.58 -4.32 1.16; Mo(s) -1.55 1.86 -0.11; Mo(s) -0.85 -0.84 -0.27; Mo(s) 1.03 1.96 -0.06; Mo(s) 1.86 -0.74 -0.16; Mo(s) -2.59 4.26 0.03; Mo(s) 0.21 4.46 -0.22; Mo(s) 0.00 -3.32 -0.06; Mo(s) 3.74 1.80 -0.12; Mo(s) -3.46 -0.84 -0.16; Mo(s) -4.38 1.66 0.07; Mo(s) -1.78 -5.99 -0.12; Mo(s) -2.72 -3.41 -0.28; O(l) 0.49 6.06 1.05; O(l) 3.17 -1.68 1.05; O(l) -2.23 5.98 1.08"}}, "notes": ["Some of the clean face's values are from a cell of another width."], "doubts": ["Some of these results are doubtful; see the notes after them."], "notes_on_the_results": {"doubts": ["On PET-MAD 19 of 112 starts of Mo(CH2CHCH2)Cp(CO)2* on the clean face broke up, so it may split as it lands. Its state is only the lowest that stayed whole."]}, "run_times": ["a search for a fragment's layers with the learned potential PET-MAD (137 atoms): 3,365 s on 16 vCPUs (AMD EPYC).", "anneals by molecular dynamics, and relaxations with a learned potential, and not DFT (116 atoms): 121 s on one shared H100.", "relaxations with a learned potential, and not DFT (116 atoms): 2 s on one shared H100.", "rev-vdW-DF2 relaxation of a slab in our DFT code, 4 runs (116 atoms): 97 to 156 s each on 16 vCPUs (AMD EPYC).", "rev-vdW-DF2 single point on a slab in our DFT code, with a search for lower electronic states, 3 runs (116 atoms): 46 to 705 s each on 16 vCPUs (AMD EPYC).", "a search for a fragment's poses with the learned potential PET-MAD (123 atoms): 1,533 s on 16 vCPUs (AMD EPYC).", "a search for a step's saddles with the learned potential PET-MAD, 2 runs (124 to 140 atoms): 1,281 to 4,068 s each on 16 vCPUs (AMD EPYC, Intel Xeon).", "a search for a fragment's poses among spectators with the learned potential PET-MAD (139 atoms): 1,862 s on 16 vCPUs (AMD EPYC).", "rev-vdW-DF2 search for a saddle and its ends in our DFT code, with the learned potential PET-MAD choosing the steps (140 atoms): 1,526 s on 16 vCPUs (AMD EPYC).", "r²SCAN+rVV10 single point on a slab in our DFT code, with a search for lower electronic states, 2 runs (116 to 140 atoms): 399 to 891 s each on 16 vCPUs (AMD EPYC, Intel Xeon).", "optB88-vdW single point on a slab in our DFT code, with a search for lower electronic states, 2 runs (116 to 140 atoms): 96 to 185 s each on 16 vCPUs (AMD EPYC).", "RPBE single point on a slab in our DFT code, with a search for lower electronic states, 2 runs (116 to 140 atoms): 96 to 123 s each on 16 vCPUs (AMD EPYC).", "a run of our DFT code that needed more memory (140 atoms): 939 s on 16 vCPUs (Intel Xeon).", "rev-vdW-DF2 single point on a slab in our DFT code, with a search for lower electronic states (140 atoms): 929 s on 32 vCPUs (Intel Xeon).", "rev-vdW-DF2 force constants of an adsorbate by finite differences in our DFT code, 4 runs (140 atoms): 1,519 to 2,713 s each on 16 vCPUs (AMD EPYC, Intel Xeon)."]}